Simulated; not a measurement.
{"formula": "CaNp4O12", "space_group": "C2/m", "property": "band gap", "method": {"name": "HSE06, without phonons or spin–orbit coupling", "program": "dft", "known_error": "We have no test on such magnets, and in our tests on four magnetic dioxides of actinides HSE06 missed the measured gap by 0.3 eV on average."}, "notes": ["Whether the gap is direct is judged in the zone of the magnetic cell, which is twice as large as the crystal's primitive cell and folds its bands.", "HSE06 with spin–orbit coupling isn't set up here for magnets.", "Spin–orbit coupling, which is left out, splits a partly filled f shell, and may change this gap markedly.", "The remaining notes are on the crystal's structure and ground state.", "A partly filled 5f shell has several states in r²SCAN, and a calculation can end in one that is up to 0.1 eV per atom above the lowest, with another gap and another ranking of the magnetic orders. An order of the 5f electrons can distort a crystal far more here than it really does: in our tests it strained a cubic one by 3.5%.", "The ground state's moments on neptunium are the spins alone, without the orbital moments that spin–orbit coupling brings. The real moments on neptunium, and their order, may be quite different, or they may vanish.", "r²SCAN puts the filled 5f levels of neptunium too high and the empty ones too low, so the real gap may be much wider than r²SCAN's, as it was by 1.5 to 2 eV in our tests of three dioxides.", "The ground state's band edges weren't searched for again with spin–orbit coupling, so its gap with that may be too wide. The ground state's two gaps alone don't show whether spin–orbit coupling has inverted the bands.", "r²SCAN can choose the wrong magnetic order, or give one to a crystal that really has none."], "values": {"band_gap_eV": 2.52, "gap_type": "indirect, but nearly direct", "least_direct_gap_eV": 2.54, "band_gap_with_spin_orbit_eV": null}, "structure": {"cell": {"a": 11.314, "b": 8.241, "c": 8.075, "beta": 132.74}, "sites": [["Ca", "2a", 0, 0, 0], ["Np", "4e", 0.25, 0.25, 0], ["Np", "4f", 0.25, 0.25, 0.5], ["O", "4i", 0.2169, 0, 0.4074], ["O", "4i", 0.2383, 0, 0.0451], ["O", "8j", 0.0232, 0.2489, 0.834], ["O", "8j", 0.2078, 0.2115, 0.6989]], "relaxed_in": "r²SCAN", "starting_structure": "a calculated one from the Alexandria database"}, "ground_state": {"method": "r²SCAN", "program": "dft", "energy_above_hull_meV_per_atom": 66, "band_gap_eV": 0.78, "band_gap_with_spin_orbit_eV": 0.37, "magnetic_order": "antiferromagnetic"}, "notes_on_the_results": {"notes": ["The remaining notes are on the crystal's structure and ground state.", "The crystal's relaxation began in space group I4/mmm with 17 atoms in the primitive cell, and didn't keep that symmetry."]}, "run_times": {"this_property": ["HSE06 single point with band energies, 2 runs (34 atoms, 18 k-points, bands at 6 k-points, spin-polarised): 17 to 25 min each on 32 vCPUs (Intel Xeon).", "PBEsol+U single point, with its SCF unconverged (34 atoms, 9 k-points, spin-polarised): 16 min on 4 vCPUs (Intel Xeon).", "PBEsol+U single point, 2 runs (34 atoms, 9 k-points, spin-polarised): 3.3 to 11 min each on 4 vCPUs (Intel Xeon).", "PBEsol+U search for the lowest filling of the orbitals (34 atoms, 9 k-points, spin-polarised, light settings): 19 min on 4 vCPUs (Intel Xeon).", "Together these used 26 vCPU-hours."]}}